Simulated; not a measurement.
{"film": "amorphous In–Ga oxide (In:Ga = 2:1)", "defect": "an oxygen vacancy", "method": "Plane-wave PAW DFT in VASP 6.6.1, with the potentials In_d, Ga_d_GW, Zn, O and H, at 450 eV, in a periodic amorphous cell of about 72 metal atoms, made self-consistent at the one k-point (¼, ¼, ¼). Each run begins with a rough one in PBEsol, which in a charged cell gives a BRMIX warning, as it starts from neutral atoms. Every run is a single point at a structure that r²SCAN relaxed in our DFT code, in a cell that a learned potential had quenched. A defect's structure is a minimum from a search about one site. It needn't be the lowest there, nor its charge the stable one. The cell has one defect for about 100 O, and a uniform background cancels any charge. Its O are matched to the perfect film's by the least movement, which also names any vacant site, and a distance from the defect is from the nearest of that site and its H. r²SCAN and LAK are meta-GGAs, and HSE06 is a screened hybrid. A quadrupole coupling, as NMR sees it, is C_Q = eQV_zz/h, where V_zz is the largest principal value in size of the electric field gradient at the nucleus, with the atoms at rest and no spin. η is that tensor's asymmetry, from 0 to 1, and near 1 the sign of C_Q means little. Q is 2.85783 for ²H, −25.58 for ¹⁷O, 772 for ¹¹⁵In, 107 for ⁷¹Ga and 122 for ⁶⁷Zn, in mb (Pyykkö, Mol. Phys. 116, 1328, 2018), the last good to 8%. The cores are frozen, so their polarisation is left out. The atoms described are any H, any hydroxyl's O, the nearest metal to any H on metal and, where electrons are trapped, the nearby metal or pair of metals whose spheres gain most s electrons in r²SCAN. Beside an H, those must also match the metals that hold the electrons in our DFT code. If that leaves no O or no metal, the most changed one is added, which is that within 4 Å whose 1s level the defect moves most, up or down. In, Ga and Zn count as bonded to O within 2.65, 2.35 and 2.5 Å, and to H within 2.45, 2.2 and 2.25, and H to O within 1.3.", "film's_making": "The film is modelled by 8 cubic, periodic and stoichiometric cells of 180 atoms, with no surface and no hydrogen of their own. A learned potential cooled each from a melt, at 10 K/ps from 1,900 to 700 K, at no pressure. r²SCAN relaxed the cells to zero pressure, though a cube keeps a shear stress of about 1 GPa, and aged them: it put a vacancy (neutral, and +2) or a proton at each O, or a hydride beside each metal atom, relaxed, undid that and relaxed again, and kept any form that was over 0.04 eV lower with no O–O or metal–metal bond. A wider search can still find lower ones. A sputtered or ALD film isn't made so, and its structure may differ.", "known_errors": "Against PySCF's r²SCAN with all electrons in 11 small molecules, the gradients at In, Ga and Zn were on average 10 to 12% too small with the usual potentials, and 2 to 4% with semicore ones, which free the next s and p shells. With either they were about 4% too small at O, and 3% too large at H. In four cells of amorphous InGaZnO₄, semicore potentials raised In's by 10%, Ga's by 9% and Zn's by 4%. No value here is corrected for that. In five defects' cells with the usual potentials, a cutoff of 600 eV or four k-points moved an element's in r²SCAN by under 1% on average. No larger cell was tried, and no second code has repeated a film.", "lab_check": "Against seven measured couplings of Zn, Ga and O in crystalline oxides and hydroxides, r²SCAN's median miss was 20%, which misses our bar of 15%, LAK's 20% and HSE06's 18%. r²SCAN's were 20 to 26% too small at three Ga, 43% at the one Zn, and up to 17% too large at three O. With semicore potentials, which we tried afterwards, its median miss was 18%. We found none at In or H, or in a film.", "series": "Quadrupole couplings: oxygen vacancies in amorphous In–Ga oxide (In:Ga = 2:1)", "cell": {"name": "cell 8, site 142", "atoms_with_no_defect": "In48 Ga24 O108", "side_Å": 13.11, "film's_density_g/cm³": 6.44}, "charge": "+2", "metals_about_the_vacant_site_in_the_perfect_film": "In2Ga", "atoms_within_4_Å_of_the_defect_or_described_below,_by_their_numbers_in_this_cell,_xyz_in_Å": "the vacant site: 0.00 0.00 0.00; O 93: -1.57 1.31 -0.88; O 165: 1.90 -1.67 -0.53; Ga 67: 1.32 -1.81 1.32; In 39: 0.42 2.09 -1.57; In 20: -2.39 -0.67 -1.23; O 103: 0.63 -0.79 2.65; O 115: -0.98 -1.26 -2.63; O 144: 0.89 2.47 1.61; O 95: 1.33 0.58 -2.77; In 42: 1.07 -1.53 -2.62; O 92: -0.05 -3.09 1.17; O 138: -2.11 -2.56 -0.13; O 149: 2.46 2.15 -0.76; In 23: -1.26 2.92 1.07; Ga 66: 2.64 1.88 1.25; O 82: -2.56 -0.91 2.25; In 6: 0.56 1.29 3.43; Ga 71: -1.91 -2.64 1.92; O 106: -1.49 1.89 2.96; O 162: 3.73 0.40 0.81; O 108: -0.29 3.82 -0.54", "about_this_form": ["The film doesn't go back once this defect is undone, so its changes include a lasting rearrangement."], "nuclei": [{"nucleus": "¹⁷O of atom 82", "is": "the most changed O within 4 Å", "neighbours_(and_how_many_O_each_metal_has)": "Ga at 1.88 Å (5 O), In at 2.07 Å (5 O), In at 2.22 Å (6 O)", "from_the_defect_Å": 3.53, "in_the_perfect_film": "Ga at 1.89 Å (5 O), In at 2.11 Å (5 O), In at 2.27 Å (6 O), In at 2.40 Å (6 O)", "moved_from_there_Å": 0.54, "in_the_perfect_film_in_r²SCAN": {"C_Q_MHz": 1.53, "η": 0.86}, "C_Q_MHz": {"r²SCAN": 4.76, "LAK": 4.3, "HSE06": 5.07}, "η": {"r²SCAN": 0.51, "LAK": 0.56, "HSE06": 0.49}}, {"nucleus": "⁷¹Ga of atom 67", "is": "the most changed metal within 4 Å", "neighbours": "O at 1.81, 1.87, 1.88 and 1.94 Å; nearest metal Ga at 2.89 Å", "from_the_defect_Å": 2.6, "in_the_perfect_film": "O at 1.81, 1.84, 1.89 and 1.89 Å; nearest metal Ga at 3.22 Å", "moved_from_there_Å": 0.78, "in_the_perfect_film_in_r²SCAN": {"C_Q_MHz": 21.5, "η": 0.59}, "C_Q_MHz": {"r²SCAN": 33.2, "LAK": 33.1, "HSE06": 34.2}, "η": {"r²SCAN": 0.27, "LAK": 0.27, "HSE06": 0.29}}], "other_atoms_within_4_Å": {"columns": "the atom (and its neighbours), its distance from the defect in Å, C_Q in MHz in the perfect film in r²SCAN, the same here in r²SCAN, LAK and HSE06, and η here in r²SCAN", "rows": ["O 93 (In4) 2.22 2.24 2.76 2.61 2.91 0.71", "O 165 (In2Ga2) 2.58 2.42 -1.99 1.90 -2.06 0.98", "In 39 (5 O, was 6 O) 2.65 -123 265 261 277 0.67", "In 20 (6 O) 2.77 141 302 297 316 0.89", "O 103 (InGa2, was In2Ga2) 2.83 -3.92 5.49 5.20 5.69 0.42", "O 115 (In2Ga) 3.08 5.90 5.93 5.55 6.19 0.19", "O 144 (In3Ga) 3.09 2.85 3.04 3.03 3.02 0.77", "O 95 (In3) 3.12 2.50 5.86 5.49 6.12 0.07", "In 42 (6 O) 3.22 295 -193 -192 -201 0.98", "O 92 (InGa3, was InGa2) 3.31 4.56 -3.07 -2.97 -3.12 0.70", "O 138 (In2Ga2) 3.32 -2.36 -2.18 -2.12 -2.26 0.44", "O 149 (In2Ga2) 3.35 2.50 2.63 2.52 2.72 0.88", "In 23 (6 O) 3.36 -233 -256 -253 -271 0.81", "Ga 66 (5 O) 3.47 -10.5 -13.5 -13.7 -14.1 0.23", "In 6 (6 O) 3.70 232 205 201 214 0.63", "Ga 71 (5 O) 3.78 -10.9 20.8 21.0 21.6 0.33", "O 106 (In4) 3.81 -2.91 -3.02 -2.81 -3.19 0.59", "O 162 (InGa2) 3.84 -3.84 -3.02 -2.92 -3.09 0.43", "O 108 (In3) 3.87 5.94 6.13 5.76 6.40 0.28"]}, "run_times": ["r²SCAN ground state, with core levels and field gradients, in VASP, 2 runs (179 to 180 atoms): 670 to 840 s each on 16 vCPUs (AMD EPYC, Intel Xeon).", "LAK ground state, with core levels and field gradients, in VASP (179 atoms): 903 s on 16 vCPUs (AMD EPYC).", "HSE06 ground state, with core levels and field gradients, in VASP (179 atoms): 2,473 s on 16 vCPUs (AMD EPYC)."]}